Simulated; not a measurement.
{"fragment": "Ni(CO)3", "formula": "NiC3O3", "face": "NiAl(100)", "about": "Part of a network of reactions for the thermal atomic layer deposition of NiAl on itself. The slab was cut from the crystal at rev-vdW-DF2's lattice (a = 2.881 Å), and is 8.6 Å thick, with its lowest 57% of atoms held and Al outermost. In rev-vdW-DF2 its surface energy is 26% above that of the lowest face that was tried, (110), at chemical potentials midway between those of the film's equilibria with its two neighbouring solids. In rev-vdW-DF2's tests of this slab with Cl, CO and an adatom, a finer k-mesh than the energies' moved an energy of adsorption by up to 0.02 eV (1.4%), a wider cell (where the site was the same) by 0.007 eV (0.4%), and more held layers by 0.03 eV (1.9%), where the percentages are of those energies' mean size.", "method": "Plane-wave PAW DFT. rev-vdW-DF2 made the structures and vibrations, from starts that learned potentials proposed, and r²SCAN+rVV10, optB88-vdW and RPBE are single points on those structures. optB88-vdW is close kin to rev-vdW-DF2, so their agreement shows little, and RPBE has no dispersion, so it binds large fragments too weakly. A star marks what is adsorbed. Each fragment is alone in its cell on a clean face, where a film that grows is crowded and rough. Energies are electronic, with no zero-point energy unless they say so. The slab is Al48Ni36, with its lowest 48 atoms held, in a cell of 1.00 nm² by 27.5 Å, with a dipole correction. Its k-mesh is 2×2 shifted for structures and 3×3 shifted for energies, which are extrapolated from a Gaussian smearing of 0.2 eV. Each energy had a search for lower electronic states. rev-vdW-DF2's also tested for a magnet, and the other methods have spin only where it found one. Free molecules and solids were relaxed in rev-vdW-DF2 too, in cells and meshes of their own, and each method has one cutoff for them and the slab. Atoms count as bonded within 1.22 times the sum of their covalent radii plus 0.1 Å, and hollows of different stacking aren't told apart. Wavenumbers are with the slab held still, so by the reduced mass the stretch of a bond to one of its atoms is too low, by up to about half where that atom is much the lighter.", "search": "The learned potential PET-MAD relaxed 112 starts, which were made by docking it at random sites. It then tried 96 changes to the lowest. Another learned potential relaxed 144 more starts. DFT relaxed 5 of the proposed structures.", "known_errors": ["Against 9 binding energies of H, O and small molecules on Ru, Rh and Ir, derived from measurements, the mean absolute error was 0.33 eV (29% of the mean size) in rev-vdW-DF2, 0.49 (43%) in r²SCAN+rVV10, 0.33 (29%) in optB88-vdW and 0.29 (25%) in RPBE. In rev-vdW-DF2, all of them were too strong. RPBE's error is mostly that of NH₃ and two alkanes, which it binds too weakly or not at all. In rev-vdW-DF2, 7 differences between them of over 0.2 eV (0.61 on average) were 25% off, and 100% had the right sign. So rev-vdW-DF2 missed our pass mark (0.2 eV and 25%, with differences under 50% off and 85% right in sign). Trends between faces are barely tested. No measured case had a halogen, a precursor or a large ligand, or was on Mo or a compound.", "In all 26 whole reactions that were checked against tabulated enthalpies (of metal halides, carbonyls and RuO₄), all four methods put the way from the gaseous precursor to the film too far uphill, by a mean 1.6 to 1.9 eV a molecule (47% to 57% of the mean size). Their spread doesn't show this error, and how it's shared among the steps is unknown.", "A random 75 early fragments were searched again, about three times as hard and from another seed. In rev-vdW-DF2 that found a state over 0.1 eV lower (3% of a mean formation energy) in 6 of them, by at most 0.8 eV. The larger ones among them had had about 50 to 65 starts on PET-MAD, where later ones have 112."], "first_starts_that_became_something_else_on_PET-MAD": {"Ni(CO)2* + CO*": 33, "Ni(OCCO)(CO)*": 1, "Ni(OCC(O)CO)*": 1, "Ni(CO)* + 2 CO*": 1}, "formation_energy_eV": {"reaction": "Ni(solid) + 3 CH4(g) + 3 H2O(g) → Ni(CO)3* + 9 H2(g)", "rev-vdW-DF2": 4.06, "r²SCAN+rVV10": 4.8, "optB88-vdW": 3.74, "RPBE": 4.96, "range": "1.22 eV, 28% of their mean size (1.06 eV without RPBE)", "signs": "agree"}, "in_rev-vdW-DF2": {"bonded": "Ni to 4 Al and 1 Ni; C to 1 Al (×2)", "bonds_to_the_slab_Å": {"Ni1–Al(s)": [2.49, 2.49, 2.58, 2.58], "Ni1–Ni(s)": [2.72], "C4–Al(s)": [2.07], "C6–Al(s)": [2.07]}, "own_bonds_Å": {"Ni1–C2": 1.77, "C2–O3": 1.15, "Ni1–C4": 1.98, "C4–O5": 1.17, "Ni1–C6": 1.99, "C6–O7": 1.17}, "bader_charge_e": -1.83, "bader_charges_e": {"Ni1": -0.4, "C2": 0.9, "O3": -1.1, "C4": 0.44, "O5": -1.06, "C6": 0.44, "O7": -1.06}, "work_function_eV": {"clean": 4.22, "with_it": 4.92}, "d_band_centre_of_the_bonded_atoms_when_clean_eV": -1.98, "largest_move_of_a_slab_atom_Å": 0.12, "poses_and_their_eV_above_it_on_the_structures_mesh": [["Ni to 4 Al and 1 Ni; C to 1 Al (×2)", 0.0], ["Ni to 2 Al; C to 4 Al and 1 Ni; O to 2 Al; O to 1 Al", 0.13]], "structure_Å": "Ni1 0.00 0.00 1.45; C2 1.02 -0.69 2.73; O3 1.67 -1.14 3.56; C4 -0.24 1.87 2.07; O5 -0.23 2.36 3.14; C6 -1.83 -0.50 2.06; O7 -2.27 -0.69 3.13; Ni(s) -0.09 0.06 -1.26; Al(s) -0.44 2.10 0.02; Al(s) 1.98 0.43 0.01; Al(s) -2.10 -0.40 0.02; Al(s) 0.36 -2.00 0.01"}, "doubts": ["Some of these results are doubtful; see the notes after them."], "notes_on_the_results": {"doubts": ["In DFT 3 of its 5 starts didn't stay whole, and the lowest of those became Ni(CO)2* + CO*, so this minimum may be a high and short-lived one, whose energy is no guide to how strongly the face binds it."]}, "run_times": ["a search for a fragment's poses with the learned potential PET-MAD (91 atoms): 1,639 s on 16 vCPUs (Intel Xeon).", "relaxations with a learned potential, and not DFT (91 atoms): 38 s on one shared H100.", "rev-vdW-DF2 relaxation of a slab, 6 runs (84 to 91 atoms): 53 to 838 s each on 16 vCPUs (AMD EPYC, Intel Xeon).", "rev-vdW-DF2 single point on a slab, with a search for lower electronic states, 3 runs (84 to 91 atoms): 37 to 484 s each on 16 vCPUs (AMD EPYC, Intel Xeon).", "r²SCAN+rVV10 single point on a slab, with a search for lower electronic states, 2 runs (84 to 91 atoms): 130 to 147 s each on 16 vCPUs (AMD EPYC).", "optB88-vdW single point on a slab, with a search for lower electronic states, 2 runs (84 to 91 atoms): 48 to 73 s each on 16 vCPUs (AMD EPYC, Intel Xeon).", "RPBE single point on a slab, with a search for lower electronic states, 2 runs (84 to 91 atoms): 44 to 99 s each on 16 vCPUs (Intel Xeon).", "rev-vdW-DF2 force constants of an adsorbate by finite differences in the DFT code, 2 runs (91 atoms): 243 to 287 s each on 16 vCPUs (AMD EPYC, Intel Xeon)."]}